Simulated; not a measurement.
{"formula": "Sr2Pt5Ge3", "space_group": "Ibam", "property": "electric field gradients and quadrupole couplings", "method": {"name": "r²SCAN", "program": "dft", "known_error": "These runs use's own PAW data, which differ from the ground state's."}, "notes": ["The gradients are for atoms at rest. Vzz is the tensor's principal value of largest size. A coupling is the size of eQVzz/h, for the isotope's tabulated quadrupole moment Q (Stone, IAEA, INDC(NDS)-0833, 2021). A site's number counts its element's sites in the structure's order.", "Spin–orbit coupling is left out, which can move the gradients at and beside Pt. In our tests it moved some heavy elements' by next to nothing, and Bi's in Bi₂Se₃ by over half."], "caution": "Some of these results are doubtful; see the notes after them.", "structure": {"cell": {"a": 9.605, "b": 12.602, "c": 6.576}, "sites": [["Sr", "8j", 0.2444, 0.3671, 0], ["Pt", "4a", 0, 0, 0.25], ["Pt", "8g", 0, 0.2255, 0.25], ["Pt", "8j", 0.1154, 0.6168, 0], ["Ge", "4b", 0.5, 0, 0.25], ["Ge", "8j", 0.129, 0.1176, 0]], "relaxed_in": "r²SCAN", "starting_structure": "a calculated one from the Alexandria database"}, "values": {"sites": {"Sr": {"Vzz_1e21_V_per_m2": -2.9, "asymmetry": 0.65, "isotope": "87Sr", "quadrupole_coupling_size_MHz": 21.4, "highest_NQR_line_MHz": 3.44}, "Pt1": {"Vzz_1e21_V_per_m2": -22.9, "asymmetry": 0.71, "Vzz_axis": "along b"}, "Pt2": {"Vzz_1e21_V_per_m2": 21.6, "asymmetry": 0.62, "Vzz_axis": "along a"}, "Pt3": {"Vzz_1e21_V_per_m2": -9.2, "asymmetry": 0.88, "Vzz_axis": "at 40° to its shortest bond (to Ge)"}, "Ge1": {"Vzz_1e21_V_per_m2": -2.73, "asymmetry": 0.12, "isotope": "73Ge", "quadrupole_coupling_size_MHz": 12.9, "highest_NQR_line_MHz": 2.15}, "Ge2": {"Vzz_1e21_V_per_m2": -4.59, "asymmetry": 0.29, "isotope": "73Ge", "quadrupole_coupling_size_MHz": 21.8, "highest_NQR_line_MHz": 3.6}}}, "ground_state": {"method": "r²SCAN", "program": "dft", "energy_above_hull_meV_per_atom": 16, "magnetic_order": "none"}, "notes_on_the_results": {"notes": ["By Löwdin's projections in the DFT code, Pt1's d orbitals hold 9.03 electrons, and dxy + dx²−y² − (dxz + dyz)/2 − dz² is +0.10, with z along the axis of Vzz; Pt2's d orbitals hold 9.06 electrons, and dxy + dx²−y² − (dxz + dyz)/2 − dz² is −0.07, with z along the axis of Vzz; Pt3's d orbitals hold 9.01 electrons, and dxy + dx²−y² − (dxz + dyz)/2 − dz² is −0.07, with z along the axis of Vzz. These counts move charge from anions to cations, so they compare only between sites with like neighbours, and to about 0.03 electron. A positive imbalance makes Vzz more positive, but uneven p orbitals, which aren't counted, often outweigh it.", "The gradient at Pt1, Pt2 and Pt3 is what is left of large parts that cancel.", "At Sr, Ge1 and Ge2, a coarser mesh of k-points may change the gradient by up to a quarter, or by 0.04 × 10²¹ V/m² where it is small.", "We haven't compared a gradient at Pt1, Pt2 and Pt3 with measurement, so the known error doesn't cover it.", "Where the asymmetry is near 1, Vzz's sign and axis say little."]}, "run_times": {"this_property": ["r²SCAN single point with electric field gradients (20 atoms, 576 k-points): 2.5 min on 16 vCPUs (Intel Xeon).", "r²SCAN single point with electric field gradients on a coarser k-mesh as a check (20 atoms, 256 k-points): 3.0 min on 4 vCPUs (Intel Xeon).", "r²SCAN single point (20 atoms, 256 k-points): 24 s on 16 vCPUs (AMD EPYC).", "Together these used 58 vCPU-minutes."]}}